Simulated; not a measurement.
{"formula": "RbTlCaCl6", "space_group": "P312", "property": "effective masses", "method": {"name": "r²SCAN+rVV10 without spin–orbit coupling or phonons, as the bare bands' conductivity masses, averaged over each edge's carriers at 300 K", "program": "The DFT code and BoltzTraP2 26.3.1", "known_error": "We have no test on bands as narrow as its holes', whose masses depend strongly on the functional, and whose real carriers often hop as small polarons, while in our tests the electrons' masses of 12 semiconductors were 8% off HSE06's."}, "notes": ["A carrier's mass is the harmonic mean over directions.", "The distance to the next band is the least at one k-point, among the states within 0.1 eV of the edge.", "Coordinates of k are in the reciprocal axes of the conventional cell.", "The remaining notes are on the crystal's structure and ground state.", "The gap of a halide in r²SCAN+rVV10 is typically 25 to 35% too narrow, by our tests."], "caution": "Some of these results are doubtful; see the notes after them.", "values": {"electron_mass_mₑ": 1.1, "electron_density_of_states_mass_mₑ": 1.0, "effective_density_of_conduction_states_at_300_K_per_cm3": 2.6e+19, "conduction_bottom_at": "Γ", "distance_to_the_next_conduction_band_eV": 4.02, "hole_mass_mₑ": 14, "hole_masses_by_direction_mₑ": {"in the ab plane": 13, "along c": 18}, "hole_density_of_states_mass_mₑ": 20, "effective_density_of_valence_states_at_300_K_per_cm3": 2.3e+21, "valence_top_at": "near k = (0, 0, 0.39)", "distance_to_the_next_valence_band_eV": 0.0}, "structure": {"cell": {"a": 6.955, "c": 6.903}, "sites": [["Rb", "1a", 0, 0, 0], ["Tl", "1d", "1/3", "2/3", 0.5], ["Ca", "1f", "2/3", "1/3", 0.5], ["Cl", "6l", 0.0132, 0.3805, 0.2794]], "relaxed_in": "r²SCAN+rVV10", "starting_structure": "a calculated one from the Alexandria database"}, "ground_state": {"method": "r²SCAN+rVV10", "program": "dft", "energy_above_hull_meV_per_atom": 27, "magnetic_order": "none"}, "notes_on_the_results": {"notes": ["HSE06 puts the valence top near k = (0, 0, 0.25), so the holes' masses may differ from these."]}, "run_times": {"this_property": ["r²SCAN+rVV10 single point with band energies, 3 runs (9 atoms, 4×4×4 k-mesh): from 8 s (bands at 1 k-point) to 14 s (bands at 34 k-points) on 4 vCPUs (AMD EPYC), summing to 35 s.", "r²SCAN+rVV10 single point with band energies, 3 runs (9 atoms, 4×4×4 k-mesh): from 7 s (bands at 147 k-points) to 10 s (bands at 320 k-points) on 16 vCPUs (AMD EPYC), summing to 26 s.", "BoltzTraP2, band interpolation and Boltzmann transport (9 atoms, 9 bands, 178 irreducible k-points): 6 s on 4 vCPUs (Intel Xeon).", "Together these used 9.7 vCPU-minutes."]}}